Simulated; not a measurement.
{"formula": "BaSm2CuO5", "space_group": "Pnma", "property": "relaxed structure and ground state", "method": {"name": "r²SCAN+D4", "program": "our DFT code", "in_general": "The crystal is relaxed with density functional theory in our DFT code, a plane-wave PAW code, using r²SCAN+D4, with spin. That is r²SCAN, a meta-GGA functional, with the D4 correction for dispersion forces. DFT starts from a learned potential's guess (PET-MAD or PET-OMat) where that lies near the starting structure, and from the starting structure too where the guess goes far. A few collinear magnetic orders are tried wherever a moment survives, and the relaxation keeps the starting symmetry unless such an order lowers it. All this is at 0 K, for perfectly ordered crystals, without zero-point energy, spin–orbit coupling or a Hubbard U. D4 adds an attraction between pairs of atoms, whose strength goes by their elements, their numbers of neighbours and their estimated charges, and a term for triples. For many elements the pairs' strength can change abruptly with the number of neighbours, which put steps of up to 40 meV per atom in the energies of their measured crystals as we scaled the cells. Such steps turned up with Be, Na, Mg, K, Ca, Cr, Mn, Fe, Co, Ni, Rb, Sr, Tc, Ru, Pd, In, Sn, Cs, Ba, Eu, Re, Os, Tl and Pb, though seldom with some of them. Smaller ones, of up to about 7 meV per atom, also turned up with some of the other elements, most often Mo and W.", "caveats": ["Holding 4f in the core leaves false steps in formation energy. Beyond La's own error against measurement, our sesquioxides in plain r²SCAN are bound too weakly by 0.4 eV for each Pr, 0.25 for Nd and 0.1 for Sm, and too strongly by up to 0.1 for Tb to Er and 0.2 for Tm.", "The steps are smaller in alloys. The energy above competing phases mostly cancels these steps. A frozen 4f shell overstates the lanthanides' contraction. In our r²SCAN tests against measured cells, insulators' volumes were typically 2% too large with Pr or Nd and 1 to 2% too small with Dy to Tm, against 0.5% too large with Y, La or Lu.", "Our PAW files hold the 4f electrons of Sm in the core, as those of a trivalent ion, so its 4f moments and levels are left out unless a method treats that shell by name."]}, "notes": ["Sm is calculated as trivalent, with its 4f electrons held in the core, so their moment and levels are left out. Its PAW file is pslibrary's, regenerated by Quantum ESPRESSO 7.5's atomic code with an added f projector that was set by agreement with VASP.", "Holding 4f in the core leaves false steps in formation energy. Beyond La's own error against measurement, our sesquioxides in plain r²SCAN are bound too weakly by 0.4 eV for each Pr, 0.25 for Nd and 0.1 for Sm, and too strongly by up to 0.1 for Tb to Er and 0.2 for Tm. Gd's and Lu's, with 4f in the valence, are 0.15 and 0.2 too weak on that scale. The steps are smaller in alloys. The energy above competing phases mostly cancels these steps. A frozen 4f shell overstates the lanthanides' contraction. In our r²SCAN tests against measured cells, insulators' volumes were typically 2% too large with Pr or Nd and 1 to 2% too small with Dy to Tm, against 0.5% too large with Y, La or Lu.", "The dispersion term of r²SCAN+D4 can change abruptly with an atom's number of neighbours. As we scaled measured crystals' cells, this put steps of up to 10 meV per atom in the energies of some with Ba. We didn't check this crystal or its elements' references for such a step. One could make its cell and energy wrong."], "values": {"volume_Å3_per_atom": 14.32, "density_g_per_cm3": 7.49, "band_gap_eV": 1.56, "least_direct_gap_eV": 1.65, "magnetic_order_without_4f_moments": "antiferromagnetic", "net_spin_moment_without_4f_moments_μB_per_formula_unit": 0.0, "largest_atomic_spin_moment_without_4f_moments_μB": 0.63}, "structure": {"cell": {"a": 12.339, "b": 5.745, "c": 7.274}, "sites": [["Ba", "4c", 0.0934, 0.25, 0.0683], ["Sm", "4c", 0.2116, 0.25, 0.6128], ["Sm", "4c", 0.4255, 0.25, 0.8953], ["Cu", "4c", 0.3393, 0.25, 0.2831], ["O", "4c", 0.4019, 0.25, 0.5749], ["O", "8d", 0.0671, 0.5111, 0.6685], ["O", "8d", 0.2275, 0.0082, 0.3494]], "relaxed_in": "r²SCAN+D4", "starting_structure": "a measured one from the Crystallography Open Database", "before_relaxation": {"space_group": "Pnma", "cell": {"a": 12.405, "b": 5.744, "c": 7.283}, "sites": [["Ba", "4c", 0.0942, 0.25, 0.0679], ["Sm", "4c", 0.211, 0.25, 0.6146], ["Sm", "4c", 0.4261, 0.25, 0.8946], ["Cu", "4c", 0.3408, 0.25, 0.2868], ["O", "4c", 0.405, 0.25, 0.576], ["O", "8d", 0.063, 0.511, 0.668], ["O", "8d", 0.226, 0.006, 0.351]]}}, "measured": ["Measured at an unlisted temperature: a = 12.405 Å, b = 5.744 Å and c = 7.283 Å (Schiffler and Müller-Buschbaum, Zeitschrift für anorganische und allgemeine Chemie, 1986; COD 2002374). The relaxed volume is 0.6% smaller. In the measured cell, the relaxed fractional coordinates put every atom within 0.06 Å of its measured place."], "notes_on_the_results": {"notes": ["Relaxed BaSm₂CuO₅: space group Pnma, 36 atoms in the primitive cell, 14.32 Å³ per atom, 7.49 g/cm³", "Neighbours: Ba has 11 O at 2.58 to 3.29 Å. Sm1 has 7 O (3 at 2.36, 2 at 2.37 and 2 at 2.39 Å). Sm2 has 7 O (3 at 2.35 and 4 at 2.42 Å) and 1 Cu at 3.01 Å. Cu has 5 O (2 at 1.98, 2 at 2.02 and 1 at 2.26 Å) and 2 Sm at 2.87 and 3.01 Å [CuO₅ square pyramid]. O1 has 1 Cu at 2.26 Å, 2 Sm at 2.35 and 2.36 Å and 3 Ba (1 at 2.58 and 2 at 2.87 Å). O2 and O3 have 1 Cu at 1.98 to 2.02 Å, 3 Sm at 2.35 to 2.42 Å and 2 Ba at 2.98 to 3.29 Å. The shortest Ba–Cu distance is 3.32 Å, Sm–Sm 3.35 Å, Ba–Sm 3.62 Å and Ba–Ba 3.81 Å.", "Formation energy: −2.962 eV per atom, from bcc Ba (space group Im-3m), rhombohedral Sm (space group R-3m), fcc Cu (space group Fm-3m) and O₂ molecules.", "Magnetism: antiferromagnetic, with no net moment. Spins are parallel out to 5.74 Å, and opposed in all of the Cu–Cu pairs at 5.83 Å and in all at 6.19 Å. The spins form (100) layers 2.2 to 4.0 Å apart, two up and two down. The moments within atomic spheres, whose radii are about 0.4 of each atom's shortest bond and so grow with it, are Cu ±0.63, O2 ±0.09, O3 ±0.09 μB. Sm's 4f moment is left out, since its 4f electrons are held in the core.", "This is the lowest state found from 14 collinear starts. On the structure relaxed from parallel spins, rougher runs with fewer k-points give the states these energies in meV per Cu, by the share of Cu–Cu pairs that are opposed: this order (none at 5.13 Å and all at 5.83 Å), −9.8; half at 5.13 Å, half at 5.83 Å and all at 7.27 Å, −9.7; half at 5.13 Å, half at 5.83 Å and none at 7.27 Å, −9.7; all at 5.13 Å and none at 5.83 Å, −8.5; parallel, 0. With the full k-points, and relaxed only where that promised a gain, this state lies 9.6 meV per Cu below parallel spins. This order promised next to none, so its structure is the one to which the parallel start relaxed. The list leaves out further states, from −5.3 up.", "Band gap (r²SCAN+D4): 1.56 eV, indirect, from the zone-boundary point k = (0.5, 0, 0) to a point near k = (0.46, 0.39, 0.06). The least direct gap is 1.65 eV, at a point near k = (0.48, 0.36, 0). Here k is in the reciprocal axes of the conventional cell."]}, "run_times": {"this_calculation": ["The learned potential PET-OMat, first guess at the structure, which DFT may not use (36 atoms): 9 s on 4 vCPUs (Intel Xeon).", "Our DFT code, r²SCAN+D4 single point, 10 runs (36 atoms): from 9 s (12 k-points, light settings) to 53 s (12 k-points, spin-polarised, light settings) on 4 vCPUs (AMD EPYC), summing to 4.7 min.", "Our DFT code, r²SCAN+D4 single point, 11 runs (spin-polarised): from 17 s (36 atoms, 24 k-points, light settings) to 88 s (36 atoms, 105 k-points) on 16 vCPUs, summing to 6.0 min.", "Our DFT code, r²SCAN+D4 relaxation (36 atoms, 40 k-points, spin-polarised, 5 steps): 44 s on 16 vCPUs (Intel Xeon).", "Our DFT code, r²SCAN+D4 single point with band energies, 3 runs (36 atoms, 105 k-points, spin-polarised): from 66 s (bands at 29 k-points) to 3.2 min (bands at 71 k-points) on 16 vCPUs, summing to 6.1 min.", "Together these used 3.7 vCPU-hours."]}}